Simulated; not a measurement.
{"case": "Se in place of Ge or Si at the interface of Si₀.₅Ge₀.₅ on Si(111)", "method": "The results below are calculated by density functional theory, and not measured. Each follows the name of its functional. The learned potential PET-MAD relaxed 281 starting structures. From its lowest, undistorted sites and displacements of the best, r²SCAN in our DFT code (PAW, 500 eV, Gaussian smearing of 0.1 eV) relaxed 36 to 0.02 eV/Å on a shifted 3×3 k-mesh, and gave the listed sites' values on 9×9. The cell keeps the clean superlattice's size. HSE06, also in our DFT code, ran on the whole cell at r²SCAN's structures. Its value is its difference from r²SCAN on 3×3, added to r²SCAN's. Taking that on 2×2 instead moves the energies and shifts that are given by up to 0.01 eV. Band edges are the bulk crystal's in the same functional, placed in the cell by the potential at its atoms. For the lower density, only each region's lowest site, and any undistorted rival of a distorted one, were relaxed again by r²SCAN in a wider cell, with spin where they had it and values on 4×4. The meshes leave a change of under about 0.03 eV between the densities unresolved. A site has spin only where a moment is given. Nothing has spin–orbit coupling.", "check_against_measurements": "Eight partition energies, of B, P and As between Si or Ge and SiGe and of Be and Zn at junctions on GaAs and InP, were compared with values worked out from measured concentrations, after scaling to the measured alloy where that differed. r²SCAN had the preferred side right in all eight and missed them by 0.05 eV (root mean square), and HSE06 by 0.07 eV, against 0.12 eV for guessing no preference. Arsenic was tested only against Ge, and the values on Si are means over two ordered alloys, of which that with 25% Ge gave P no preference. No measurement tested the segregation energies to the interface itself, the shifts, the offsets, any interstitial, any other dopant or host, or any other sort of junction.", "numerical_checks": "In 13 cases at such junctions, r²SCAN single points in VASP came within 0.02 eV of our DFT code's for one segregation energy each and any shift, and a finer k-mesh moved those by up to 0.02 eV. A longer search found no lower site for that energy. In eight more, with Li, Na, Cu, Br, Tl, Pb, Sc and Cd, r²SCAN in VASP came within 0.03 eV.", "limits": "This is one ordered interface at 0 K, with one dopant atom in each cell. It has no steps, dislocations, vacancies, clusters or second phases, which can dominate a real sample, and nothing tests whether so much of the dopant would dissolve.", "interface": "Calculated figures here are r²SCAN's, unless another method is named. The cell is a coherent (111) superlattice of 28 Å of Si and 29 Å of Si₀.₅Ge₀.₅, in the diamond structure, at r²SCAN's lattice constant of Si (a = 5.444 Å). The Si₀.₅Ge₀.₅ is compressed by 1.9% in the plane. The Si₀.₅Ge₀.₅ is an ordered stand-in for the random alloy, in which every atom has two Ge and two Si neighbours. The interfaces lie between bilayers. The atoms and the period were relaxed in r²SCAN from the ideal lattice's sites. No intermixed or stepped interface was tried, and there are no dislocations.", "definitions": "The segregation energy is that of the cell with Se on the lowest site found at the interface, less that with it on the lowest found in one side's interior, both in place of Ge or Si. It is negative where the dopant prefers the interface, which reaches from about 4.5 Å under the boundary to 3.2 Å over it. The boundary is the height at which Si, below, meets Si₀.₅Ge₀.₅. The energies in sites count from that lowest site at the interface. Every cell is neutral and has one dopant, so in an interior too the dopants form a sheet. Its carriers can pass to the other side, 1 to 2 nm away, so that reference isn't a bulk crystal's at a set Fermi level. The shift is the rise that the dopant gives to the bands of Si₀.₅Ge₀.₅ against those of Si, from the electrostatic potential at each side's deep atoms, followed along its slope to the boundary. Only one of the cell's two interfaces is doped. An offset is the edge of Si₀.₅Ge₀.₅ less that of Si. Se was also tried as an interstitial, with DFT only where the potential put that near the lowest. Sites that replace different atoms are compared at the chemical potentials that the crystals Si and SiGe set.", "warnings": ["The alloy is one ordered arrangement. In r²SCAN two such alloys on Si departed from a steady trend with Ge by about 0.1 eV in the conduction offset and 0.06 eV in donors' energies, so smaller values needn't have a random alloy's sign.", "Some of these results are doubtful; see the notes after them."], "dopant_density_in_1e14_per_cm2": 1.95, "segregation_energy_eV": {"from the interior of Si": {"r2SCAN": 0.01, "HSE06": 0.0}, "from the interior of Si₀.₅Ge₀.₅": {"r2SCAN": -0.02, "HSE06": 0.0}}, "band_offset_shift_eV": {"r2SCAN": null, "HSE06": null}, "lowest_site_at_the_interface": {"relaxed_in": "r2SCAN", "place": "the third atomic layer of Si", "sort": "in place of Si", "height_over_the_boundary_A": -4.3, "neighbours": "4 Si at 2.43 to 2.62 Å", "replaces_atom": 61}, "partition_energy_eV": {"inside Si₀.₅Ge₀.₅ less inside Si": {"r2SCAN": 0.03, "HSE06": 0.01}}, "band_offsets_eV": {"r2SCAN": {"clean": {"valence": 0.41, "conduction": 0.07}}, "HSE06": {"clean": {"valence": 0.45, "conduction": 0.04}}}, "at_a_lower_density_in_r2SCAN": {"dopant_density_in_1e14_per_cm2": 0.65, "segregation_energy_eV": {"from the interior of Si": 0.01, "from the interior of Si₀.₅Ge₀.₅": -0.02}, "band_offset_shift_eV": null, "neighbours_at_the_interface": "4 Si at 2.55 Å"}, "sites": [{"relaxed_in": "r2SCAN", "place": "the interior of Si", "sort": "in place of Si", "height_over_the_boundary_A": -14.6, "neighbours": "4 Si at 2.43 to 2.63 Å", "replaces_atom": 33, "counts_as_the_interface": false, "energy_eV": {"r2SCAN": -0.01, "HSE06": 0.0}}, {"relaxed_in": "r2SCAN", "place": "the sixth atomic layer of Si", "sort": "in place of Si", "height_over_the_boundary_A": -8.3, "neighbours": "4 Si at 2.43 to 2.64 Å", "replaces_atom": 49, "counts_as_the_interface": false, "energy_eV": {"r2SCAN": -0.01}}, {"relaxed_in": "r2SCAN", "place": "the third atomic layer of Si", "sort": "in place of Si", "height_over_the_boundary_A": -4.3, "neighbours": "4 Si at 2.43 to 2.62 Å", "replaces_atom": 61, "counts_as_the_interface": true, "energy_eV": {"r2SCAN": 0.0, "HSE06": 0.0}, "band_offset_shift_eV": {"r2SCAN": null, "HSE06": null}}, {"relaxed_in": "r2SCAN", "place": "the first atomic layer of Si", "sort": "in place of Si", "height_over_the_boundary_A": -1.2, "neighbours": "3 Si at 2.53 to 2.58 Å and 1 Ge at 2.59 Å", "replaces_atom": 72, "counts_as_the_interface": true, "energy_eV": {"r2SCAN": 0.02, "HSE06": 0.04}, "band_offset_shift_eV": {"r2SCAN": null, "HSE06": null}}, {"relaxed_in": "r2SCAN", "place": "the first atomic layer of Si", "sort": "in place of Si", "height_over_the_boundary_A": -1.1, "neighbours": "4 Si at 2.42 to 2.70 Å", "replaces_atom": 70, "counts_as_the_interface": true, "energy_eV": {"r2SCAN": 0.03}, "band_offset_shift_eV": {"r2SCAN": null}}, {"relaxed_in": "r2SCAN", "place": "the first atomic layer of Si", "sort": "in place of Si", "height_over_the_boundary_A": -1.1, "neighbours": "4 Si at 2.41 to 2.73 Å", "replaces_atom": 69, "counts_as_the_interface": true, "energy_eV": {"r2SCAN": 0.05}, "band_offset_shift_eV": {"r2SCAN": null}}, {"relaxed_in": "r2SCAN", "place": "the interior of Si₀.₅Ge₀.₅", "sort": "in place of Si", "height_over_the_boundary_A": 14.0, "neighbours": "2 Si at 2.41 to 2.52 Å and 2 Ge at 2.65 to 2.73 Å", "replaces_atom": 105, "counts_as_the_interface": false, "energy_eV": {"r2SCAN": 0.12}}, {"relaxed_in": "r2SCAN", "place": "the interior of Si₀.₅Ge₀.₅", "sort": "in place of Ge", "height_over_the_boundary_A": 14.0, "neighbours": "2 Si at 2.40 to 2.59 Å and 2 Ge at 2.66 to 2.68 Å", "replaces_atom": 106, "counts_as_the_interface": false, "energy_eV": {"r2SCAN": 0.02, "HSE06": 0.0}}], "change_in_an_electrons_potential_energy": {"about": "In r²SCAN, with the dopant on that lowest site: the median over the other atoms in slices of 4 Å, against the deep atoms of Si.", "height_over_the_boundary_A": [-27, -22, -17, -14, -10, -6, -2, 2, 6, 10, 15, 18, 22, 26], "eV": [0.06, 0.06, 0.06, 0.03, -0.04, -0.23, -0.24, -0.15, -0.09, -0.03, 0.0, 0.02, 0.03, 0.05]}, "why_null": ["For r²SCAN's shift, HSE06's shift, the lower density's shift and a shift in sites: the doped cell has a partly filled band or bent bands, so that the shift depends on where it's read."], "structures": {"about": "Cartesian positions in Å, both relaxed in r²SCAN. The doped one has the lowest site at the interface, and began from PET-MAD's relaxed structure. Atoms count from 1.", "cell": [[7.6995, 0.0, 0.0], [-3.8497, 6.668, 0.0], [0.0, 0.0, 57.3353]], "boundary_z": 27.82, "clean": ["Si 3.849 0.006 0.681", "Si -1.934 3.334 0.719", "Si 1.935 3.334 0.684", "Si 0.000 -0.005 0.722", "Si 0.005 2.226 1.476", "Si -1.918 5.559 1.490", "Si 1.918 5.554 1.479", "Si 3.846 2.219 1.494", "Si 0.002 2.225 3.837", "Si -1.921 5.558 3.847", "Si 1.920 5.555 3.838", "Si 3.847 2.220 3.849", "Si 1.923 1.111 4.634", "Si 5.777 1.110 4.624", "Si 3.849 4.446 4.624", "Si 0.001 4.444 4.634", "Si 1.923 1.111 6.990", "Si 5.776 1.111 6.983", "Si 3.849 4.446 6.983", "Si 0.000 4.444 6.989", "Si 3.850 0.000 7.771", "Si -1.926 3.333 7.771", "Si 1.926 3.334 7.774", "Si -0.001 -0.001 7.773", "Si 3.849 0.000 10.129", "Si -1.926 3.333 10.129", "Si 1.925 3.334 10.131", "Si -0.001 -0.001 10.130", "Si -0.001 2.222 10.915", "Si -1.925 5.556 10.915", "Si 1.924 5.556 10.916", "Si 3.849 2.222 10.916", "Si -0.001 2.222 13.273", "Si -1.926 5.556 13.273", "Si 1.924 5.556 13.273", "Si 3.849 2.222 13.273", "Si 1.924 1.111 14.059", "Si 5.774 1.111 14.059", "Si 3.849 4.445 14.059", "Si -0.001 4.445 14.059", "Si 1.924 1.111 16.417", "Si 5.773 1.111 16.415", "Si 3.848 4.445 16.417", "Si -0.001 4.445 16.416", "Si 3.849 -0.001 17.203", "Si -1.925 3.333 17.201", "Si 1.923 3.334 17.203", "Si -0.002 0.000 17.202", "Si 3.849 -0.001 19.561", "Si -1.926 3.333 19.558", "Si 1.922 3.334 19.561", "Si -0.003 0.000 19.558", "Si -0.002 2.221 20.348", "Si -1.928 5.556 20.342", "Si 1.925 5.556 20.349", "Si 3.849 2.223 20.343", "Si -0.003 2.221 22.707", "Si -1.929 5.556 22.698", "Si 1.925 5.557 22.708", "Si 3.849 2.224 22.698", "Si 1.928 1.109 23.485", "Si 5.769 1.112 23.493", "Si 3.851 4.442 23.494", "Si -0.004 4.447 23.483", "Si 1.929 1.109 25.842", "Si 5.766 1.114 25.853", "Si 3.852 4.442 25.856", "Si -0.006 4.449 25.838", "Si 3.848 -0.005 26.650", "Si -1.917 3.334 26.647", "Si 1.914 3.334 26.613", "Si -0.001 0.005 26.610", "Si 3.831 -0.016 29.013", "Si -1.897 3.345 29.009", "Ge 1.891 3.325 29.007", "Ge 0.019 0.018 29.002", "Si -0.025 2.229 29.863", "Si -1.913 5.544 29.814", "Ge 1.910 5.573 29.867", "Ge 3.872 2.216 29.812", "Si -0.023 2.210 32.226", "Ge -1.953 5.546 32.211", "Si 1.948 5.569 32.261", "Ge 3.871 2.238 32.247", "Ge 1.904 1.124 33.081", "Si 5.791 1.102 33.052", "Si 3.832 4.455 33.085", "Ge 0.017 4.436 33.043", "Si 1.944 1.122 35.480", "Ge 5.750 1.103 35.447", "Si 3.831 4.435 35.451", "Ge 0.018 4.459 35.477", "Si 3.830 0.011 36.308", "Ge -1.947 3.348 36.316", "Si 1.943 3.324 36.272", "Ge 0.019 -0.010 36.275", "Si 3.829 -0.010 38.675", "Si -1.906 3.345 38.712", "Ge 1.901 3.325 38.669", "Ge 0.019 0.013 38.708", "Si -0.018 2.234 39.535", "Si -1.905 5.547 39.502", "Ge 1.901 5.570 39.541", "Ge 3.868 2.212 39.504", "Si -0.020 2.213 41.903", "Ge -1.947 5.548 41.898", "Si 1.943 5.567 41.938", "Ge 3.868 2.235 41.936", "Ge 1.901 1.125 42.769", "Si 5.795 1.101 42.729", "Si 3.832 4.457 42.762", "Ge 0.018 4.434 42.732", "Si 1.943 1.122 45.165", "Ge 5.753 1.102 45.126", "Si 3.831 4.436 45.129", "Ge 0.019 4.457 45.165", "Si 3.831 0.012 45.989", "Ge -1.949 3.347 45.998", "Si 1.946 3.323 45.955", "Ge 0.019 -0.012 45.961", "Si 3.830 -0.009 48.356", "Si -1.907 3.344 48.395", "Ge 1.905 3.324 48.351", "Ge 0.020 0.011 48.393", "Si -0.016 2.235 49.214", "Si -1.903 5.546 49.187", "Ge 1.900 5.569 49.220", "Ge 3.868 2.210 49.191", "Si -0.018 2.214 51.580", "Ge -1.943 5.547 51.586", "Si 1.942 5.566 51.615", "Ge 3.868 2.233 51.625", "Ge 1.897 1.125 52.456", "Si 5.800 1.098 52.406", "Si 3.830 4.459 52.439", "Ge 0.023 4.431 52.422", "Si 1.938 1.123 54.853", "Ge 5.762 1.098 54.800", "Si 3.825 4.440 54.803", "Ge 0.024 4.452 54.857", "Si 3.834 0.016 55.653", "Ge -1.958 3.345 55.661", "Si 1.955 3.322 55.658", "Ge 0.020 -0.018 55.666"], "doped": ["Si 3.866 -0.013 0.695", "Si -1.917 3.315 0.732", "Si 1.952 3.315 0.699", "Si 0.017 -0.024 0.737", "Si 0.022 2.208 1.489", "Si -1.901 5.540 1.503", "Si 1.936 5.536 1.492", "Si 3.864 2.200 1.507", "Si 0.019 2.207 3.849", "Si -1.904 5.539 3.859", "Si 1.937 5.537 3.851", "Si 3.864 2.202 3.860", "Si 1.939 1.093 4.642", "Si 5.793 1.092 4.635", "Si 3.866 4.428 4.635", "Si 0.017 4.425 4.644", "Si 1.939 1.092 6.995", "Si 5.792 1.092 6.993", "Si 3.865 4.427 6.993", "Si 0.016 4.425 6.999", "Si 3.865 -0.018 7.777", "Si -1.910 3.314 7.780", "Si 1.942 3.313 7.780", "Si 0.016 -0.019 7.779", "Si 3.864 -0.020 10.134", "Si -1.910 3.313 10.137", "Si 1.941 3.311 10.135", "Si 0.016 -0.020 10.135", "Si 0.016 2.202 10.921", "Si -1.909 5.536 10.921", "Si 1.941 5.535 10.911", "Si 3.865 2.201 10.922", "Si 0.016 2.200 13.279", "Si -1.909 5.535 13.279", "Si 1.941 5.533 13.261", "Si 3.865 2.200 13.279", "Si 1.941 1.089 14.066", "Si 5.790 1.081 14.054", "Si 3.861 4.425 14.057", "Si 0.022 4.426 14.055", "Si 1.940 1.088 16.425", "Si 5.790 1.079 16.408", "Si 3.863 4.423 16.412", "Si 0.022 4.425 16.409", "Si 3.867 -0.024 17.208", "Si -1.905 3.306 17.158", "Si 1.942 3.311 17.208", "Si 0.015 -0.025 17.207", "Si 3.863 -0.022 19.571", "Si -1.905 3.305 19.514", "Si 1.942 3.312 19.570", "Si 0.016 -0.024 19.567", "Si 0.009 2.203 20.340", "Si -1.910 5.512 20.326", "Si 1.941 5.535 20.351", "Si 3.880 2.209 20.332", "Si -0.156 2.303 22.670", "Si -1.919 5.275 22.645", "Si 1.935 5.545 22.708", "Si 4.064 2.330 22.657", "Se 1.959 1.075 23.529", "Si 5.790 1.074 23.548", "Si 3.834 4.441 23.557", "Si 0.037 4.435 23.538", "Si 1.948 1.098 25.959", "Si 5.787 1.099 25.897", "Si 3.872 4.427 25.904", "Si 0.013 4.433 25.883", "Si 3.877 -0.025 26.691", "Si -1.897 3.318 26.689", "Si 1.935 3.330 26.659", "Si 0.011 -0.015 26.652", "Si 3.850 -0.030 29.052", "Si -1.874 3.327 29.047", "Ge 1.914 3.305 29.052", "Ge 0.046 0.003 29.046", "Si -0.004 2.214 29.903", "Si -1.888 5.525 29.853", "Ge 1.932 5.558 29.905", "Ge 3.897 2.198 29.853", "Si 0.001 2.192 32.263", "Ge -1.928 5.528 32.248", "Si 1.974 5.552 32.299", "Ge 3.897 2.220 32.287", "Ge 1.928 1.106 33.116", "Si 5.817 1.083 33.089", "Si 3.857 4.438 33.121", "Ge 0.042 4.418 33.080", "Si 1.969 1.103 35.514", "Ge 5.775 1.084 35.482", "Si 3.855 4.417 35.485", "Ge 0.043 4.440 35.513", "Si 3.855 -0.007 36.341", "Ge -1.923 3.329 36.349", "Si 1.968 3.305 36.304", "Ge 0.044 -0.029 36.309", "Si 3.853 -0.029 38.706", "Si -1.882 3.326 38.744", "Ge 1.925 3.305 38.700", "Ge 0.043 -0.007 38.740", "Si 0.006 2.215 39.565", "Si -1.881 5.527 39.532", "Ge 1.925 5.551 39.571", "Ge 3.892 2.193 39.534", "Si 0.004 2.194 41.931", "Ge -1.924 5.528 41.927", "Si 1.967 5.547 41.967", "Ge 3.892 2.215 41.965", "Ge 1.924 1.105 42.796", "Si 5.818 1.081 42.756", "Si 3.855 4.437 42.789", "Ge 0.041 4.414 42.760", "Si 1.965 1.102 45.191", "Ge 5.775 1.082 45.152", "Si 3.852 4.416 45.154", "Ge 0.040 4.437 45.191", "Si 3.853 -0.008 46.013", "Ge -1.927 3.327 46.022", "Si 1.968 3.303 45.979", "Ge 0.041 -0.032 45.985", "Si 3.850 -0.029 48.379", "Si -1.886 3.324 48.418", "Ge 1.925 3.303 48.374", "Ge 0.040 -0.009 48.416", "Si 0.004 2.215 49.235", "Si -1.882 5.526 49.209", "Ge 1.920 5.548 49.242", "Ge 3.889 2.190 49.213", "Si 0.001 2.195 51.600", "Ge -1.924 5.527 51.606", "Si 1.961 5.546 51.635", "Ge 3.888 2.213 51.646", "Ge 1.916 1.105 52.475", "Si 5.819 1.079 52.425", "Si 3.849 4.440 52.457", "Ge 0.042 4.411 52.441", "Si 1.956 1.103 54.870", "Ge 5.780 1.078 54.818", "Si 3.843 4.421 54.820", "Ge 0.042 4.433 54.874", "Si 3.852 -0.003 55.669", "Ge -1.940 3.326 55.676", "Si 1.973 3.303 55.674", "Ge 0.038 -0.037 55.682"]}, "notes_on_the_results": {"warnings": ["A form of the main sites' sort that r²SCAN puts up to 0.3 eV lower was set aside, in which an atom beside Se bonds to one beside its copy in the next cell. Where such forms were tried in a wider cell of bulk-like Si, they didn't survive."]}, "run_times": ["r²SCAN relaxation in our DFT code, 37 runs (144 to 145 atoms): 94 to 582 s each on 16 vCPUs (AMD EPYC, Intel Xeon).", "search of the dopant's sites with the learned potential PET-MAD (144 atoms): 330 s on 16 vCPUs (Intel Xeon).", "r²SCAN single point in our DFT code, 20 runs (2 to 144 atoms): 4 to 248 s each on 16 vCPUs (AMD EPYC).", "r²SCAN single point in our DFT code, 9 runs (144 atoms): 152 to 265 s each on 32 vCPUs (AMD EPYC).", "HSE06 single point in our DFT code, 5 runs (144 atoms): 124 to 206 s each on 32 vCPUs (AMD EPYC).", "HSE06 single point in our DFT code, 7 runs (2 to 144 atoms): 7 to 172 s each on 16 vCPUs (AMD EPYC).", "r²SCAN relaxation in our DFT code, 4 runs (432 atoms): 217 to 521 s each on 32 vCPUs (AMD EPYC).", "r²SCAN single point in our DFT code, 4 runs (432 atoms): 240 to 907 s each on 60 vCPUs (AMD EPYC, Intel Xeon).", "r²SCAN band edges of a bulk crystal in our DFT code, 4 runs (2 to 8 atoms): 4 to 33 s each on 16 vCPUs (AMD EPYC).", "HSE06 band edges of a bulk crystal in our DFT code, 2 runs (2 to 8 atoms): 6 to 48 s each on 16 vCPUs (AMD EPYC)."]}